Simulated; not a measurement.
{"formula": "SnSb6Te10", "space_group": "R-3m", "property": "band gap", "method": {"name": "HSE06, without phonons or spin–orbit coupling, but for the values that name the coupling", "program": "dft", "known_error": "In our tests on 27 semiconductors to which it gave under 1 eV, HSE06 missed the measured gap by 0.2 eV on average."}, "notes": ["The change that spin–orbit coupling makes to the gap is from HSE06 made self-consistent with it.", "In our tests on 16 gaps under 4 eV, HSE06 with the coupling was 0.2 eV narrower than measured on average, and it can be 1 eV narrower in an ionic crystal.", "Coordinates of k are in the reciprocal axes of the conventional cell.", "The remaining notes are on the crystal's structure and ground state.", "The ground state's band edges weren't searched for again with spin–orbit coupling, so its gap with that may be too wide. The ground state's two gaps alone don't show whether spin–orbit coupling has inverted the bands."], "caution": "Some of these results are doubtful; see the notes after them.", "structure": {"cell": {"a": 4.307, "c": 103.674}, "sites": [["Sn", "3a", 0, 0, 0], ["Sb", "6c", 0, 0, 0.2351], ["Sb", "6c", 0, 0, 0.2959], ["Sb", "6c", 0, 0, 0.4696], ["Te", "6c", 0, 0, 0.0536], ["Te", "6c", 0, 0, 0.1172], ["Te", "6c", 0, 0, 0.1808], ["Te", "6c", 0, 0, 0.3516], ["Te", "6c", 0, 0, 0.4153]], "relaxed_in": "r²SCAN+rVV10", "starting_structure": "a guess, made by putting other elements into another crystal's structure, and relaxing or resizing it with learned potentials"}, "values": {"band_gap_eV": 0.4, "gap_type": "direct", "valence_top_at": "zone-boundary point k = (0, 0, 1.5)", "conduction_bottom_at": "zone-boundary point k = (0, 0, 1.5)", "least_direct_gap_eV": 0.4, "band_gap_with_spin_orbit_eV": 0.0}, "ground_state": {"method": "r²SCAN+rVV10", "program": "dft", "energy_above_hull_meV_per_atom": 0, "band_gap_eV": 0.28, "band_gap_with_spin_orbit_eV": 0.08, "magnetic_order": "none"}, "notes_on_the_results": {"notes": ["With the coupling, any gap is under 0.05 eV."]}, "run_times": {"this_property": ["HSE06 single point with band energies, 3 runs (17 atoms, 49 k-points): from 52 s to 72 s (both of those: bands at 3 k-points) on 32 vCPUs (AMD EPYC), summing to 3.2 min.", "HSE06 single point with band energies, 5 runs (17 atoms): from 39 s (16 k-points, bands at 3 k-points) to 64 s (25 k-points, bands at 6 k-points) on 16 vCPUs (AMD EPYC), summing to 4.2 min.", "HSE06+SOC single point with band energies (17 atoms, 25 k-points, bands at 1 k-point): 8.8 min on 8 vCPUs (AMD EPYC).", "Together these used 4.0 vCPU-hours."]}}